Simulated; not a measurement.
{"formula": "AgSn", "space_group": "P2_1/m", "property": "plasma frequency and Fermi velocity", "method": {"name": "r²SCAN", "program": "The DFT code and BoltzTraP2 26.3.1", "known_error": "In our tests on 28 metals, its plasma frequencies missed the measured ones by 13% in the median and were mostly too high, most of all in the magnets Fe and FeSn, at 1.7 and 2.6 times the measured."}, "notes": ["BoltzTraP2 interpolated the bands from 1660 irreducible k-points. The sums over the Fermi surface are at 300 K, without spin–orbit coupling. The plasma frequency is Drude's, unscreened. All electrons are taken to have one mean free path λ, which isn't calculated. Correlations that make electrons heavier are left out.", "The remaining notes are on the crystal's structure and ground state.", "r²SCAN puts grey tin, the reference for Sn, about 0.1 eV per atom too far below white tin, the metal (against the real difference in Mehl et al., arXiv:2010.07168). So a metal's formation energy can be about 0.1 eV too high for each Sn atom, as our fit to measured intermetallics also finds, with a wide scatter. That changes its energy above the hull only where elemental Sn is a competing phase."], "caution": "The crystal's structure or ground state is in some doubt; see the notes after the results.", "structure": {"cell": {"a": 4.752, "b": 3.288, "c": 5.979, "beta": 109.86}, "sites": [["Ag", "2e", 0.1951, 0.25, 0.1887], ["Sn", "2e", 0.2655, 0.25, 0.7069]], "relaxed_in": "r²SCAN", "starting_structure": "a calculated one from the Alexandria database"}, "values": {"plasma_frequency_eV": 7.61, "rms_fermi_velocity_1e5_m_per_s": 11.6, "resistivity_times_mean_free_path_1e-16_ohm_m2": 10.4, "lowest_plasma_frequency_eV": 6.79, "highest_plasma_frequency_eV": 8.7, "resistivity_times_mean_free_path_along_best_axis_1e-16_ohm_m2": 8.19, "resistivity_times_mean_free_path_along_worst_axis_1e-16_ohm_m2": 12.5}, "ground_state": {"method": "r²SCAN", "program": "dft", "energy_above_hull_meV_per_atom": 115, "magnetic_order": "none"}, "notes_on_the_results": {"notes": ["The plasma frequency is 8.70 eV along b, 7.20 at 17° from c and 6.79 at 17° from the normal to the bc plane, with a root mean square of 7.61. On their own k-mesh, these sums have 0.36 states per eV and atom at the Fermi level.", "The resistivity times λ is 8.19 × 10⁻¹⁶ Ω m² along b, 11.6 at 13° from c and 12.5 at 13° from the normal to the bc plane, with a harmonic mean of 10.4.", "The remaining notes are on the crystal's structure and ground state.", "Another structure of this formula, one built by analogy with a form of AuSn, in space group P6_3/mmc, lies 16 meV per atom below the crystal."]}, "run_times": {"this_property": ["r²SCAN single point with band energies, 3 runs (4 atoms, 504 k-points): from 20 s (bands at 241 k-points) to 23 s (bands at 320 k-points) on 4 vCPUs (Intel Xeon), summing to 63 s.", "r²SCAN single point with band energies, 2 runs (4 atoms, 504 k-points): 11 s (bands at 623 k-points) and 13 s (bands at 1,660 k-points) on 16 vCPUs (Intel Xeon).", "BoltzTraP2, band interpolation and Boltzmann transport, 3 runs (4 atoms, 5 bands): from 8 s (241 irreducible k-points) to 18 s (1,660 irreducible k-points) on 4 vCPUs (AMD EPYC), summing to 36 s.", "Together these used 13 vCPU-minutes."]}}